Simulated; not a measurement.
{"formula": "Hg2ZnS3", "space_group": "Cmc2_1", "property": "self-trapping of a carrier as a small polaron", "of": {"carrier": "electron"}, "method": {"name": "r²SCAN supercell at one k-point, searched from several distortions in PBEsol, with the carrier's self-interaction avoided by taking its energy from an orbital of the distorted, neutral cell and its forces from a run with a twentieth of it", "program": "VASP 6.6.1, with our DFT code for the permittivities", "known_error": "In 34 cases in oxides and halides, of which only three were free holes, it agreed with measurement on whether a carrier traps itself."}, "notes": ["A starting distortion around a single atom was calculated for Hg, and for no other element.", "The values leave out spin–orbit coupling."], "caution": "The crystal's structure or ground state is in some doubt; see the notes after the results.", "values": {"trapping_energy_eV": 0.0}, "structure": {"cell": {"a": 12.163, "b": 7.035, "c": 6.626}, "sites": [["Hg", "8b", 0.1621, 0.1712, 0], ["Zn", "4a", 0, 0.3397, 0.4985], ["S", "4a", 0, 0.3579, 0.8524], ["S", "8b", 0.1558, 0.1774, 0.3876]], "relaxed_in": "r²SCAN", "starting_structure": "a calculated one from the Alexandria database"}, "ground_state": {"method": "r²SCAN", "program": "our DFT code", "energy_above_hull_meV_per_atom": 27, "magnetic_order": "none"}, "notes_on_the_results": {"notes": ["The supercell has 48 atoms, and its images lie 9.7 Å apart. In that cell, at one mean-value k-point, away from Γ, VASP relaxed two starting distortions with PBEsol, in which none bound the electron, and then the likeliest of them with r²SCAN. In r²SCAN, at that k-point, the undistorted cell's lowest empty orbital is 56% on S, 35% on Hg and 8% on Zn, counting only what lies within spheres about the atoms, which would miss much of it if it is s-like.", "No self-trapped electron was found. From the likeliest starting structure it spread too far to count as localised in both functionals, even when the forces that it exerts on the atoms were artificially increased. So the trapping energy is given as 0. A large polaron, wider than the cell, isn't ruled out.", "The remaining notes are on the crystal's structure and ground state.", "Without spin–orbit coupling, a narrow gap in r²SCAN of a compound of Sb, Te, Hg or Tl can be too wide as well as too narrow."]}, "run_times": {"this_property": ["Our DFT code, r²SCAN single point (12 atoms, 36 k-points): 11 s on 4 vCPUs (AMD EPYC).", "Our DFT code, r²SCAN DFPT Γ-point phonons, permittivity and Born charges with their ground state (12 atoms, 126 k-points, further k-points of its own for the field's response): 1.8 min on 16 vCPUs (AMD EPYC).", "pydefect, finite-size charge corrections: 3 s on 4 vCPUs (AMD EPYC)."]}}